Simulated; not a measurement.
{"formula": "ScMn6Sn2Ge4", "space_group": "P6/mmm", "property": "electric field gradients and quadrupole couplings", "method": {"name": "r²SCAN", "program": "dft", "known_error": "In our tests on 74 crystals, none a known magnet or with a U, 83 quadrupole couplings lay typically 10% from the measured ones, but small ones can be far off, and in four salts with nearly degenerate d orbitals Fe's Mössbauer splittings were mostly 1.6 to 3 times too large."}, "notes": ["The gradients are for atoms at rest. Vzz is the tensor's principal value of largest size. A coupling is the size of eQVzz/h, for the isotope's tabulated quadrupole moment Q (Stone, IAEA, INDC(NDS)-0833, 2021). A site's number counts its element's sites in the structure's order.", "Spin–orbit coupling is left out, which can move the gradients at and beside Sn. In our tests it moved some heavy elements' by next to nothing, and Bi's in Bi₂Se₃ by over half.", "The gradients are those of the magnetic state, whose order, uneven filling of the orbitals or slight distortion can give a site a gradient or an asymmetry that the structure's symmetry forbids. Where it makes a site's atoms differ, the largest is given. An NQR line leaves out the hyperfine field of that order, which would split it.", "The remaining notes are on the crystal's structure and ground state.", "r²SCAN puts grey tin, the reference for Sn, about 0.1 eV per atom too far below white tin, the metal (against the real difference in Mehl et al., arXiv:2010.07168). So a metal's formation energy can be about 0.1 eV too high for each Sn atom, as our fit to measured intermetallics also finds, with a wide scatter. That changes its energy above the hull only where elemental Sn is a competing phase.", "r²SCAN can give a metal moments that are too large, or that the real one lacks, and can choose the wrong order."], "caution": "Some of these results are doubtful; see the notes after them.", "structure": {"cell": {"a": 5.246, "c": 8.299}, "sites": [["Sc", "1a", 0, 0, 0], ["Mn", "6i", 0.5, 0, 0.2458], ["Sn", "2e", 0, 0, 0.3345], ["Ge", "2c", "1/3", "2/3", 0], ["Ge", "2d", "1/3", "2/3", 0.5]], "relaxed_in": "r²SCAN", "starting_structure": "a calculated one from the Open Quantum Materials Database"}, "values": {"sites": {"Sc": {"Vzz_1e21_V_per_m2": -1.32, "asymmetry": 0.0, "Vzz_axis": "along c (towards a neighbouring Sn)", "isotope": "45Sc", "quadrupole_coupling_size_MHz": 7.02, "highest_NQR_line_MHz": 1.5}, "Mn": {"Vzz_1e21_V_per_m2": 3.88, "asymmetry": 0.92, "isotope": "55Mn", "quadrupole_coupling_size_MHz": 31.0, "highest_NQR_line_MHz": 8.3}, "Sn": {"Vzz_1e21_V_per_m2": -5.51, "asymmetry": 0.0}, "Ge1": {"Vzz_1e21_V_per_m2": -10.7, "asymmetry": 0.0, "isotope": "73Ge", "quadrupole_coupling_size_MHz": 50.5, "highest_NQR_line_MHz": 8.42}, "Ge2": {"Vzz_1e21_V_per_m2": -15.9, "asymmetry": 0.0, "isotope": "73Ge", "quadrupole_coupling_size_MHz": 75.4, "highest_NQR_line_MHz": 12.6}}}, "ground_state": {"method": "r²SCAN", "program": "dft", "energy_above_hull_meV_per_atom": 63, "magnetic_order": "antiferromagnetic"}, "notes_on_the_results": {"notes": ["At Mn, Sn, Ge1 and Ge2, a coarser mesh of k-points may change the gradient by up to a quarter, or by 0.04 × 10²¹ V/m² where it is small.", "Where the asymmetry is near 1, Vzz's sign and axis say little."]}, "run_times": {"this_property": ["r²SCAN single point with electric field gradients, 2 runs (26 atoms, spin-polarised): 47 s (192 k-points) and 81 s (400 k-points) on 16 vCPUs (AMD EPYC)."]}}